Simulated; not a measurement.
{"formula": "Zr3Cu4Si6", "space_group": "I4/mmm", "property": "orbital make-up of the electronic states", "method": {"name": "r²SCAN, with Löwdin's projections of the states", "program": "our DFT code", "known_error": "In our tests on 61 crystals, our DFT code and VASP agreed within 0.05 eV on a centre and 1 point on a share nine times in ten, but another choice of orbitals often changes a share by 10 to 60% of itself, and typically moves a centre by 0.1 eV, or by 0.3 for an early metal's d and 0.7 for a metal's p."}, "notes": ["Our DFT code projects the states on free atoms' orbitals, made orthogonal by Löwdin's method, and our own script averages over energy, so counts and shares are approximate.", "A shell's centre is the mean energy of the middle 80% of its filled states, over all its element's atoms, and its marks are the means around their 10% and 90% points. Its count includes its share of the bonds, so a formally empty shell has one too.", "Energies are from the Fermi level, and states are counted down to −12 eV, or −17 for Zr 4d and Si 3p. A shell may have gaps between its marks, so its centre is a mean and needn't be a level. Weight in a distant band can pull a mark far out, and the centre too.", "Densities of states are of both spins, and are converged to about 5%, except beside narrow peaks and in dips. Those at the Fermi level are averaged over about 0.1 eV, so beside a steep edge they take in its tail.", "The rest of the states lies in shells that aren't named, such as most elements' outer s, or in no orbital, as between the atoms. Most metals' empty p shells aren't projected on, so their neighbours' counts and shares take in part of that weight."], "values": {"filled_shells": {"Zr 4d": {"electrons_per_atom": 3.4, "centre_eV": -2.58, "lower_mark_eV": -7.1, "upper_mark_eV": -0.6}, "Cu 3d": {"electrons_per_atom": 9.7, "centre_eV": -4.09, "lower_mark_eV": -5.3, "upper_mark_eV": -2.6}, "Si 3p": {"electrons_per_atom": 3.0, "centre_eV": -3.72, "lower_mark_eV": -7.5, "upper_mark_eV": -1.2}}, "states_at_the_fermi_level_per_eV_per_atom": 0.21, "mean_states_per_eV_per_atom_in_ranges_from_the_fermi_level": {"−1.5 to 0 eV": 0.39, "−0.3 to 0 eV": 0.21, "0 to 0.3 eV": 0.22, "0 to 1.5 eV": 0.26}, "shares_at_the_fermi_level_percent": {"Zr 4d": 47, "Si 3p": 34, "Cu 3d": 9, "the rest": 10}, "states_at_the_fermi_level_per_eV_per_atom_of_its_element": {"Zr 4d": 0.42, "Cu 3d": 0.061, "Si 3p": 0.15}}, "structure": {"cell": {"a": 3.713, "c": 28.19}, "sites": [["Zr", "2a", 0, 0, 0], ["Zr", "4e", 0, 0, 0.3256], ["Cu", "8g", 0, 0.5, 0.0899], ["Si", "4d", 0, 0.5, 0.25], ["Si", "4e", 0, 0, 0.1446], ["Si", "4e", 0, 0, 0.4591]], "relaxed_in": "r²SCAN", "starting_structure": "a measured one from the Crystallography Open Database"}, "ground_state": {"method": "r²SCAN", "program": "our DFT code", "energy_above_hull_meV_per_atom": 0, "magnetic_order": "none"}, "notes_on_the_results": {"notes": ["Within 1.5 eV of the Fermi level the density of states, per eV and atom and averaged over about 0.1 eV, is highest (0.64) at the lower end of that range. Within 1.5 eV of the Fermi level it is lowest (0.17) at +0.55 eV."]}, "run_times": {"this_property": ["Our DFT code, r²SCAN single point with density of states (13 atoms, 10×10×10 k-mesh, 18×18×18 k-mesh for the density of states): 40 s on 16 vCPUs (AMD EPYC)."]}}